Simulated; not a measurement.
{"formula": "Sr2ZnMoO6", "space_group": "I4/m", "property": "point defect", "of": {"defect": "Zn on Mo's site"}, "method": {"name": "r²SCAN supercell at one k-point, searched from several starting structures in PBEsol, corrected for its size, and set against HSE06's band edges", "program": "VASP 6.6.1, with our DFT code for the band edges and the permittivity, and pydefect 0.10.1 for the correction"}, "notes": ["Charges from +2 to −4 were calculated, in a supercell of 60 atoms whose images lie 9.7 Å apart. There, at one mean-value k-point, away from Γ, VASP relaxed 25 defect structures with PBEsol, and then, with r²SCAN, the best at each charge that the defect held. A relaxation stops, often at its first step in the second functional, once it is predicted to gain under 4 meV more in the first or 8 meV in the second, and that gain is counted. One that runs out of steps may have up to 50 meV left. The size correction (after Kumagai and Oba) uses a static permittivity of 30 to 37 by axis.", "The remaining notes are on the crystal's structure and ground state.", "The gap in r²SCAN is typically 20 to 30% too narrow, by our tests."], "values": {"host_band_gap_eV": 3.64, "stable_charges": null, "transition_levels": [{"charges": "0/-1", "above_valence_band_eV": null, "below_conduction_band_eV": null}, {"charges": "-1/-2", "above_valence_band_eV": null, "below_conduction_band_eV": null}, {"charges": "-2/-3", "above_valence_band_eV": null, "below_conduction_band_eV": null}, {"charges": "-3/-4", "above_valence_band_eV": null, "below_conduction_band_eV": null}], "formation_energy_with_fermi_level_at_valence_band_top_eV": {"0": null, "-1": null, "-2": null, "-3": null, "-4": 11.63}, "formation_energy_with_fermi_level_in_mid_gap_eV": null, "growth_for_these_energies": {"favours_the_defect": "most", "chemical_potentials_from_elements_at_0_K_eV": {"Zn": -2.17, "Mo": -7.28}, "in_equilibrium_with": ["O₂ gas at 1000 K and 1 bar", "solid ZnO from the Materials Project", "solid Sr₃MoO₆ (structure by analogy)", "solid SrMoO₄ from the Materials Project"]}, "opposite_growth": {"chemical_potentials_from_elements_at_0_K_eV": {"Zn": -0.02, "Mo": -0.81}, "in_equilibrium_with": ["solid ZnO from the Materials Project", "solid Sr₃MoO₆ (structure by analogy)", "solid SrMoO₄ from the Materials Project", "solid Sr₄Zn₅₁ from the Materials Project"], "adds_to_formation_energy_eV": 4.31}, "unpaired_electrons": {"0": 0, "-1": 1, "-2": 2, "-3": 1, "-4": 0}}, "structure": {"cell": {"a": 5.562, "c": 8.019}, "sites": [["Sr", "4d", 0, 0.5, 0.25], ["Zn", "2a", 0, 0, 0], ["Mo", "2b", 0, 0, 0.5], ["O", "4e", 0, 0, 0.2607], ["O", "8h", 0.2189, 0.302, 0]], "relaxed_in": "r²SCAN", "starting_structure": "a measured one from the Crystallography Open Database"}, "ground_state": {"method": "r²SCAN", "program": "our DFT code", "energy_above_hull_meV_per_atom": 3, "magnetic_order": "none"}, "notes_on_the_results": {"notes": ["Aligned by the mean electrostatic potential, HSE06's valence-band top lies 0.89 eV below r²SCAN's, and its conduction-band bottom 0.24 eV above r²SCAN's, whose gap is 2.52 eV with the supercell's settings. Unless it is said below, a deep level stays put while those edges move, so its depth changes by that edge's shift.", "At a charge of −4, it has 6 O at 2.07 Å, where Mo had 6 O at 1.91 Å. At a charge of −3, with one unpaired electron and 63% of the atoms' spin on four O and one Zn, it has 6 O at 1.99 to 2.07 Å, where Mo had 6 O at 1.91 Å. At a charge of −2, with two unpaired electrons and 67% of the atoms' spin on one Zn and six O, it has 6 O at 2.00 to 2.03 Å, where Mo had 6 O at 1.91 Å. At a charge of −1, with one unpaired electron and 63% of the atoms' spin on four O and one Zn, it has 6 O at 1.94 to 2.03 Å, where Mo had 6 O at 1.91 Å. At a charge of +1, with one unpaired electron and 46% of the atoms' spin on three O, it has 6 O at 1.89 to 2.28 Å, where Mo had 6 O at 1.91 Å, and one O atom has moved 1.3 Å off its site, and two O have formed a bond of 1.45 Å.", "These energies put the crystal 3 meV per atom above its competing phases of other formulas, which is within the functional's error, so it is taken as level with them, which narrows the chemical potentials' range or fixes them.", "The following capture's numbers are only for information, and aren't settled, since the energy of one of its two charges isn't. At a charge of −3 the defect can capture a hole from the valence-band top, which frees 2.12 eV. The atoms then move, by 2.5 amu^½ Å in mass-weighted distance, and give 0.44 eV to phonons, so the emission peaks at 1.69 eV. Of that relaxation, 0.30 eV is the correction for the cell's size, mostly for the ions' polarisation beyond it. The motion and its forces are only those within the cell. By the forces that set off that motion, the phonons' mean energy is 46 meV. That makes the band 0.34 eV wide at half its height in the cold, and 0.40 eV at 300 K. The classical barrier to capture and the Huang–Rhys factor are too sensitive to the small forces that were left on the initial structure to be given. Any error in HSE06's gap passes into these energies. Stiff modes rule the phonons' mean energy, so a Huang–Rhys factor made from it would be a lower bound. The hole is taken from its band's edge, though by this method it first traps itself in this crystal, by 0.40 eV, which would lower the zero-phonon line by as much. In our tests in GaN, this method's emission peaks were 0.15 to 0.9 eV too low.", "This method gives each carrier all of its band edge's move from r²SCAN to HSE06, or none of it, though a carrier may really take a part. Carriers that several atoms near the defect share are given none, which may leave the calculated state too low at a charge of +2, +1, 0, −1, −2 and −3. Carriers in a wide orbital are given all of it, which raises the calculated state by 1.8 eV at a charge of +2, and may be too much. So the energy at a charge of +2, +1, 0, −1, −2 or −3 turns on that, and isn't settled. That leaves the list of stable charges, the formation energy in mid-gap and the levels (+1/−1), (−1/−2), (−2/−3) and (−3/−4) unsettled.", "At a charge of +1, but for the move of the valence-band top to HSE06's, holes are bound hardly more deeply than in the perfect crystal, if at all, and may lie on the host. So that charge isn't counted. The closed shell at a charge of 0 came out unstable beside a stable open one, from whose structure it wasn't started. So a lower form or spin of it may have been missed, and its energy and levels aren't settled. That charge may be the lowest in mid-gap, so the energy there isn't settled. Whether a charge more positive than 0 is stable isn't known, since that turns on an energy that this method can't give.", "These numbers aren't settled, and are only for information. The charges that came out stable are +1, −1, −2, −3 and −4. With the Fermi level at the valence-band top, the formation energy came out at 4.44 eV at a charge of +2, 3.44 eV at +1, 4.71 eV at 0, 5.69 eV at −1, 7.16 eV at −2 and 9.28 eV at −3. Counted from the valence-band top, the runs put the level (+1/−1) at 1.12 eV, the level (−1/−2) at 1.47 eV, the level (−2/−3) at 2.12 eV and the level (−3/−4) at 2.35 eV. In mid-gap the formation energy came out at 3.52 eV.", "O₂ is taken as no richer than at 1000 K and 1 bar, and all else is at 0 K. With the Fermi level less than 0.73 eV below the conduction-band bottom its energy is below zero, so it would form until it had pushed the Fermi level back.", "The size correction reaches 2.1 eV, so the energy at a charge of −4 is less sure. Its structure at a charge of 0 isn't described here, and may differ by bonds that are broken or made. Each charge's spin was chosen at a k-point that splits degenerate levels, and in PBEsol unless another came close there, so a higher one may be the true one. Only the nearest neighbours are listed, so longer bonds may be left out. In such a compound of Mo, HSE06's gap may be too wide as well as too narrow, and the levels' depths err with it. The edges' error also passes into the formation energies of charged states, and of those with a shallow or localised carrier."], "on_the_method": {"known_error": "This sort of defect wasn't checked systematically, but donors' levels deeper than 0.1 eV were 0.4 eV from measured ones on average, and anion vacancies' 0.6 eV; formation energies were 0.5 eV off for Schottky and Frenkel pairs, nearly all in halides, and a like calculation of neutral oxygen vacancies was 0.8 eV off."}}, "run_times": {"this_property": ["Our DFT code, r²SCAN single point (10 atoms, 4×4×4 k-mesh): 12 s on 4 vCPUs (AMD EPYC 7R43).", "Our DFT code, HSE06 single point with band energies (10 atoms, 4×4×4 k-mesh, bands at 4 k-points): 35 s on 16 vCPUs (AMD EPYC).", "Our DFT code, r²SCAN single point with band energies (10 atoms, 6×6×6 k-mesh, bands at 4 k-points): 8 s on 4 vCPUs (AMD EPYC).", "Our DFT code, r²SCAN DFPT Γ-point phonons, permittivity and Born charges with their ground state (10 atoms, 5×5×5 k-mesh, further k-points of its own for the field's response): 21 s on 16 vCPUs (AMD EPYC).", "pydefect, finite-size charge corrections, 37 runs: 2 to 4 s each on 4 vCPUs (AMD EPYC), summing to 92 s.", "Its runs, timed or not, include those on the perfect crystal, and any on an element, but not those behind its hull of competing phases."]}}